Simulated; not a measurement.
{"formula": "Y4MgRh", "space_group": "F-43m", "property": "Bader charges", "method": {"name": "r²SCAN, with Bader's analysis of the density", "program": "our DFT code", "known_error": "In our tests on over 100 crystals, our DFT code's and VASP's mean charges of an element differed by 0.01 e in the median, and by about 0.3 e at most, in perchlorates, where our DFT code's match a calculation with all the electrons."}, "notes": ["Sites are numbered by element in the order of the structure's list, and are given only where an element's atoms differ by 0.05 e or more.", "A Bader charge is not an oxidation state: in a salt it's usually smaller, and in an alloy it also counts how the atoms share the space.", "Our own script averages the atoms' charges, and gives any maximum of the density on a bond between two like atoms of a non-metal or metalloid to those atoms.", "Electrons between the atoms, as in an electride, count as an atom's unless the density has a maximum there."], "caution": "Some of these results are doubtful; see the notes after them.", "values": {"mean_charges_e": {"Y": 0.99, "Mg": null, "Rh": -2.79}, "charges_of_unlike_sites_e": {"Y1": 1.3, "Y2": 0.62, "Y3": 1.15}, "mean_basin_volumes_Å3": {"Y": 23.4, "Mg": 30.2, "Rh": 36.9}, "electrons_outside_the_atoms_per_formula_unit": null}, "structure": {"cell": {"a": 13.79}, "sites": [["Y", "16e", 0.0957, 0.0957, 0.0957], ["Y", "24f", 0.314, 0, 0], ["Y", "24g", 0.5622, 0.25, 0.25], ["Mg", "16e", 0.3289, 0.3289, 0.3289], ["Rh", "16e", 0.8912, 0.8912, 0.8912]], "relaxed_in": "r²SCAN", "starting_structure": "a calculated one from the Materials Project"}, "ground_state": {"method": "r²SCAN", "program": "our DFT code", "energy_above_hull_meV_per_atom": 0, "magnetic_order": "ferromagnetic", "kind_of_order_is_decided_in_this_method": false}, "notes_on_the_results": {"notes": ["The density has maxima away from the nuclei, whose 0.33 electrons per formula unit belong to no atom.", "Some are so faint that a small change of the density could remove them. Mg has −0.83 e with them and about −1.07 without, so its charge is not settled.", "The remaining notes are on the crystal's structure and ground state.", "The magnetic order is undecided, since the lowest states are too close to rank with confidence. DFT often gives a metal weak moments that the real one lacks, so this one's may not be real."]}, "run_times": {"this_property": ["Our DFT code, r²SCAN single point with Bader charges (24 atoms, 5×5×5 k-mesh, spin-polarised): 60 s on 16 vCPUs (AMD EPYC)."]}}